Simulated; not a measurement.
{"formula": "CaPdPt2Si2", "space_group": "P-3m1", "property": "optical response and colour of a metal", "method": {"name": "r²SCAN", "program": "dft", "known_error": "In our tests on 21 metals, its reflectance near 633 nm missed the measured one by 4 percentage points in the median, but by 19 to 28 in copper, TiN and AuAl₂, and in an earlier test by 38 in VN."}, "notes": ["The spectrum is that of independent particles, without local fields or spin–orbit coupling. The free electrons' damping isn't calculated, but taken as 0.1 eV. The transitions between bands are smeared by 0.1 eV, and their lifetimes, which would smooth peaks and dips, are left out.", "The lowest plasmon is taken as the first energy at which ε₁ rises through zero with an ε₂ under 2, or under 5 if that zero is sharp. The strongest peak of energy loss can lie far higher. Over 8 eV ε₁ often grazes zero, so the plasmon can be many eV wide, and another zero could have counted. Its energy hasn't been tested against measurement."], "structure": {"cell": {"a": 4.161, "c": 6.968}, "sites": [["Ca", "1a", 0, 0, 0], ["Pd", "1b", 0, 0, 0.5], ["Pt", "2d", "1/3", "2/3", 0.3047], ["Si", "2d", "1/3", "2/3", 0.6841]], "relaxed_in": "r²SCAN", "starting_structure": "a calculated one from the Alexandria database"}, "values": {"unscreened_plasma_energy_of_free_electrons_eV": 6.0, "least_unscreened_plasma_energy_over_polarisations_eV": 2.61, "polarisation_of_plasmon_and_onset": "across c", "lowest_plasmon_eV": 17.52, "interband_onset_eV": null, "reflectance_percent": {"450 nm": 51, "550 nm": 62, "633 nm": 65, "650 nm": 64}, "permittivity_at_633_nm": {"ε1": -6.1, "ε2": 11}, "interband_ε2": {"0.5 eV": 23, "0.75 eV": 32, "1 eV": 28, "1.25 eV": 15, "1.5 eV": 13, "2 eV": 10, "3 eV": 9.0, "5 eV": 7.3}, "plasmonic_quality_−ε1/ε2_at_633_nm": 0.56, "colour_CIELAB": {"L*": 83, "a*": -1, "b*": 9, "C*": 9}, "sunlight_absorbed_by_an_opaque_piece_percent": 37, "daylight_through_a_10_nm_film_percent": 33, "width_of_hyperbolic_range_eV": 1.09, "absorption_of_a_small_sphere_in_water_um2_per_um3": {"400 to 700 nm": 26, "700 to 1350 nm": 3.6}, "mean_interband_ε2_from_800_to_2500_nm": 23}, "ground_state": {"method": "r²SCAN", "program": "dft", "energy_above_hull_meV_per_atom": 39, "magnetic_order": "none"}, "notes_on_the_results": {"notes": ["A reflectance is a flat surface's at normal incidence, and the colour is that of its mirror reflection in daylight. They and ε are means over polarisations. The film is free-standing, and the sunlight is AM1.5G. The sphere is far smaller than the wavelength, and a value for a range is a mean over photon energy.", "The crystal is so anisotropic that the film is calculated from the whole tensor of ε, and not from its mean. The film's value is the daylight that passes through flat grains which are much wider than the wavelength, averaged over all their orientations, for unpolarised light that falls face on. A single crystal 10 nm thick would pass 30 to 40%, depending on its orientation. A film whose grains are far smaller than its thickness would pass 33%, by Bruggeman's effective medium. We haven't tested either model of the grains against a measured film, and grains of a size between them can give a value outside both.", "The free electrons' plasma energy is 6.00 eV (7.1 across c and 2.6 along c). The plasmon is given for light polarised across c, where the crystal conducts best. That polarisation's ε₁ first rises through zero at 3.44 eV, but with an ε₂ of 5.2 that is too damped to count as a plasmon. The lowest zero that is sharp, or has little loss, is the plasmon at 17.52 eV.", "Up to 8 eV, the mean ε₂ of the transitions between bands has local peaks of 37 at 0.8 eV and 9.2 at 3.1 eV. For light polarised across c, the ε₂ of the transitions between bands is already over 1 at 0.3 eV, the lowest energy that is looked at, so no onset is given. A clear window, in which it stays under 1 just above the plasmon, is looked for only where the plasmon lies under 5 eV.", "At 633 nm, by axis, ε is −15 + 11i across c and 12 + 12i along c. Depending on the polarisation, it reflects 77% across c and 40% along c, a contrast of 37 points.", "Between 0.5 and 5 eV, a small sphere of it in water absorbs with its most prominent peak at 2.84 eV, where its cross-section for each volume is 49 μm² per μm³ and ε is −3.3 + 4.5i for the polarisation that absorbs most. The sphere's plasmon needs ε₁ near −3.5 and a small ε₂.", "From 1.09 eV to 2.18 eV the crystal is hyperbolic: ε₁ is negative for one polarisation and positive for another, and in both larger in size than ε₂. The loss matters least at 1.31 eV, where ε is −31 + 19i across c and 12 + 8.3i along c. Its lower end is set by the positive ε₁, and just beyond it ε is 8.5 + 8.5i along c. Its upper end is set by the positive ε₁, and just beyond it ε is 13 + 13i along c."]}, "run_times": {"this_property": ["r²SCAN single point with independent-particle optics (6 atoms, 756 k-points, 89 bands, k·p interpolation between the k-points): 70 s on 4 vCPUs (AMD EPYC)."]}}